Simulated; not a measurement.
{"step": "SiHF* → SiF* + H*", "face": "Ir(100)", "about": "Part of a network of reactions for the thermal atomic layer deposition of Ir on itself. The slab was cut from the crystal at rev-vdW-DF2's lattice (a = 3.859 Å), and is 7.7 Å thick, with its lowest 60% of atoms held. In rev-vdW-DF2 its surface energy is 22% above that of the lowest face that was tried, (111). In rev-vdW-DF2's tests of this slab with Cl, CO and an adatom, a finer k-mesh than the energies' moved an energy of adsorption by up to 0.009 eV (0.5%), a wider cell (where the site was the same) by 0.02 eV (0.9%), and more held layers by 0.06 eV (3.3%), where the percentages are of those energies' mean size. This face is as it was cut. A real clean Ir(100) takes on a denser, nearly hexagonal top layer, which many adsorbates undo, and which wasn't calculated.", "method": "Plane-wave PAW DFT in our DFT code. rev-vdW-DF2 made the structures and vibrations, from starts that learned potentials proposed, and r²SCAN+rVV10, optB88-vdW and RPBE are single points on those structures. optB88-vdW is close kin to rev-vdW-DF2, so their agreement shows little, and RPBE has no dispersion, so it binds large fragments too weakly. A star marks what is adsorbed. Each fragment is alone in its cell on a clean face, where a film that grows is crowded and rough. Energies are electronic, with no zero-point energy unless they say so. The slab is Ir80, with its lowest 48 atoms held, in a cell of 1.19 nm² by 25 Å, with a dipole correction. Its k-mesh is 2×2 shifted for structures and 3×3 shifted for energies, which are extrapolated from a Gaussian smearing of 0.2 eV. Each energy had a search for lower electronic states. rev-vdW-DF2's also tested for a magnet, and the other methods have spin only where it found one. Wavenumbers are with the slab held still, so by the reduced mass the stretch of a bond to one of its atoms is too low, by up to about half where that atom is much the lighter. Reactants and products are each at their lowest found, and apart, from runs that aren't among those timed here. Atoms count as bonded within 1.22 times the sum of their covalent radii plus 0.1 Å, and hollows of different stacking aren't told apart.", "search": "The learned potential PET-MAD began 18 scans and 40 guesses with the bonds half made, and refined the lowest, which it also tried at 24 other places. Another learned potential climbed from 32 copies of the lowest tops. DFT tried 1 of the lowest paths, and a lower one may exist. Moves between sites and conformers are taken to be faster than the step. One calculator jumped between all these structures, which is the likely cause of any warning on its trajectory's energy.", "known_errors": ["Against 15 barriers of small molecules on Ru, Rh, Ir and NiAl, derived from measurements (three are those of functionals that match molecular beams, one of them RPBE), the mean absolute error was 0.41 eV (46% of the mean size) in rev-vdW-DF2, 0.50 (55%) in r²SCAN+rVV10, 0.35 (39%) in optB88-vdW and 0.16 (18%) in RPBE. On average rev-vdW-DF2 put the 7 from the gas 0.56 eV (77%) too low, the 5 splittings on the surface 0.29 eV (31%) too low and the 3 recombinations 0.28 eV (22%) too high. In rev-vdW-DF2, 29 differences between them of over 0.2 eV (0.87 on average) were 58% off, and 86% had the right sign. So rev-vdW-DF2 missed our pass mark (0.2 eV and 25%, with differences under 50% off and 85% right in sign). RPBE met it. Trends between faces are barely tested. No measured case had a halogen, a precursor or a large ligand, or was on Mo or a silicide.", "A random 162 steps were searched again on PET-MAD alone, about three times as hard and from another seed. In rev-vdW-DF2 its top was over 0.1 eV lower (about 14% of a typical barrier) in 24, and that much higher in 11. Only 10 of the lower ones were converged saddles that lead to the products, and those were at most 0.5 eV lower.", "As a test of the program alone, VASP made r²SCAN+rVV10 single points on the same structures for 1099 steps of smaller fragments without spin. Its barriers differed from our DFT code's by a mean 0.004 eV (0.6% of their mean size), and by at most 0.03."], "outcome": "The top is a saddle that was converged on DFT's forces, with a negative curvature along its mode. DFT relaxations from its two sides gave the structures before and after it. Those could stop at 0.05 eV/Å, so either may be a shelf and no true minimum. The saddle's mode hardly changes the reacting Si–H distance, so it's mainly another motion, such as a turn, a slide or an approach to the slab.", "top_above_the_reactants_eV": {"rev-vdW-DF2": 0.02, "r²SCAN+rVV10": 0.01, "optB88-vdW": 0.05, "RPBE": 0.02, "range": "0.04 eV, of values near zero (0.04 eV without RPBE)"}, "reaction_energy_eV": {"rev-vdW-DF2": -1.63, "r²SCAN+rVV10": -1.87, "optB88-vdW": -1.49, "RPBE": -1.58, "range": "0.38 eV, 23% of their mean size (0.38 eV without RPBE)", "signs": "agree"}, "rates": {"about": "By transition-state theory, at kT/h over the highest in free energy of the top and the two sides, with no tunnelling, diffusion or count of equivalent paths. Where two fragments meet, a constant is per site, and is to be multiplied by both coverages. The adsorbate's atoms vibrate harmonically on a rigid slab, with imaginary modes and those under 50 cm⁻¹ raised to that, which understates the entropy of what is loosely bound.", "°C": [200, 300, 400], "forward": {"rev-vdW-DF2_zero_point_change_to_the_top_eV": -0.02, "rev-vdW-DF2_prefactor_over_the_top_at_300_°C_per_s": "2.0e+12", "log10_rate_constant_per_s": {"rev-vdW-DF2": [12.3, 12.3, 12.4], "r²SCAN+rVV10": [12.4, 12.4, 12.4], "optB88-vdW": [12.0, 12.1, 12.1], "RPBE": [12.3, 12.3, 12.3], "range": [0.4, 0.3, 0.3], "range_without_RPBE": [0.4, 0.3, 0.3]}}, "backward": {"rev-vdW-DF2_zero_point_change_to_the_top_eV": 0.01, "rev-vdW-DF2_prefactor_over_the_top_at_300_°C_per_s": "6.3e+12", "log10_rate_constant_per_s": {"rev-vdW-DF2": [-4.9, -1.8, 0.4], "r²SCAN+rVV10": [-7.4, -3.8, -1.3], "optB88-vdW": [-3.7, -0.8, 1.2], "RPBE": [-4.4, -1.4, 0.8], "range": [3.7, 3.0, 2.5], "range_without_RPBE": [3.7, 3.0, 2.5]}}}, "in_rev-vdW-DF2": {"apart": {"SiHF*": "Si to 2 Ir", "SiF*": "Si to 4 Ir", "H*": "H to 2 Ir"}, "along_the_path": {"before": {"eV_against_the_top_on_the_structures_mesh": -0.01, "parting_Si2–H3_Å": 1.49, "bonded": "Si to 2 Ir"}, "top": {"eV_against_the_top_on_the_structures_mesh": 0.0, "parting_Si2–H3_Å": 1.51, "bonded": "Si to 2 Ir"}, "after": {"eV_against_the_top_on_the_structures_mesh": -1.64, "parting_Si2–H3_Å": 4.14, "bonded": "Si to 4 Ir; H to 2 Ir"}}, "at_the_top": {"bonds_to_the_slab_Å": {"Si2–Ir(s)": [2.38, 2.38]}, "own_bonds_Å": {"F1–Si2": 1.61, "Si2–H3": 1.51}, "bader_charge_e": 0.67, "bader_charges_e": {"F1": -0.85, "Si2": 2.13, "H3": -0.61}, "work_function_eV": {"clean": 5.81, "with_it": 5.92}, "d_band_centre_of_the_bonded_atoms_when_clean_eV": -2.02, "largest_move_of_a_slab_atom_Å": 0.04, "wavenumbers_cm-1": "43i 93 159 213 310 436 722 831 2025", "structure_Å": "F1 0.00 0.00 3.18; Si2 0.00 0.94 1.87; H3 0.00 2.33 2.46; Ir(s) -1.37 0.30 0.04; Ir(s) 1.37 0.30 0.04"}}, "run_times": ["a search for a fragment's poses with the learned potential PET-MAD (83 atoms): 304 s on 16 vCPUs (Intel Xeon).", "a search for a step's saddles with the learned potential PET-MAD (83 atoms): 1,486 s on 16 vCPUs (AMD EPYC).", "rev-vdW-DF2 search for a saddle and its ends in our DFT code, with the learned potential PET-MAD choosing the steps (83 atoms): 601 s on 16 vCPUs (AMD EPYC).", "rev-vdW-DF2 relaxation of a slab in our DFT code (80 atoms): 58 s on 16 vCPUs (Intel Xeon).", "rev-vdW-DF2 single point on a slab in our DFT code, with a search for lower electronic states, 3 runs (80 to 83 atoms): 29 to 641 s each on 16 vCPUs (AMD EPYC).", "r²SCAN+rVV10 single point on a slab in our DFT code, with a search for lower electronic states, 2 runs (80 to 83 atoms): 193 to 638 s each on 16 vCPUs (AMD EPYC, Intel Xeon).", "optB88-vdW single point on a slab in our DFT code, with a search for lower electronic states, 2 runs (80 to 83 atoms): 49 to 131 s each on 16 vCPUs (AMD EPYC, Intel Xeon).", "RPBE single point on a slab in our DFT code, with a search for lower electronic states, 2 runs (80 to 83 atoms): 56 to 75 s each on 16 vCPUs (AMD EPYC).", "searches for saddles and their ends with a learned potential, and not DFT (83 atoms): 11 s on one shared H100.", "rev-vdW-DF2 force constants of an adsorbate by finite differences in our DFT code (83 atoms): 428 s on 16 vCPUs (Intel Xeon)."]}